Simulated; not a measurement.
{"formula": "TlSc2PuO8", "space_group": "Cmmm", "property": "band gap", "method": {"name": "HSE06, without phonons or spin–orbit coupling", "program": "dft", "known_error": "We have no test on such magnets, and in our tests on four magnetic dioxides of actinides HSE06 missed the measured gap by 0.3 eV on average."}, "notes": ["Whether the gap is direct is judged in the zone of the magnetic cell, which is twice as large as the crystal's primitive cell and folds its bands.", "Spin–orbit coupling, which is left out, splits a partly filled f shell, and may change this gap markedly.", "The remaining notes are on the crystal's structure and ground state.", "A partly filled 5f shell has several states in r²SCAN, and a calculation can end in one that is up to 0.1 eV per atom above the lowest, with another gap and another ranking of the magnetic orders.", "r²SCAN puts the filled 5f levels of plutonium too high and the empty ones too low, so the real gap may be much wider than r²SCAN's, as it was by 1.5 to 2 eV in our tests of three dioxides.", "r²SCAN can choose the wrong magnetic order, or give one to a crystal that really has none."], "caution": "The crystal's structure or ground state is in some doubt; see the notes after the results.", "values": {"band_gap_eV": 2.52, "gap_type": "direct", "least_direct_gap_eV": 2.52, "band_gap_with_spin_orbit_eV": null}, "structure": {"cell": {"a": 6.682, "b": 6.953, "c": 6.746}, "sites": [["Tl", "2a", 0, 0, 0], ["Sc", "4l", 0, 0.5, 0.243], ["Pu", "2d", 0, 0, 0.5], ["O", "4g", 0.3104, 0, 0], ["O", "4h", 0.2973, 0, 0.5], ["O", "8n", 0, 0.1997, 0.2849]], "relaxed_in": "r²SCAN", "starting_structure": "a calculated one from the Alexandria database"}, "ground_state": {"method": "r²SCAN", "program": "dft", "energy_above_hull_meV_per_atom": 80, "band_gap_eV": 1.46, "band_gap_with_spin_orbit_eV": 1.13, "magnetic_order": "antiferromagnetic"}, "notes_on_the_results": {"notes": ["HSE06 with spin–orbit coupling isn't set up here for magnets. The change that the coupling makes in r²SCAN would leave a gap of 2.19 eV, but what it does to this partly filled shell there needn't hold in HSE06.", "The remaining notes are on the crystal's structure and ground state.", "The ground state's moments on plutonium are the spins alone, without the orbital moments that spin–orbit coupling brings. The real moments on plutonium, and their order, may be quite different, or they may vanish."]}, "run_times": {"this_property": ["HSE06 single point with band energies, 2 runs (24 atoms, 30 k-points, bands at 6 k-points, spin-polarised): 3.6 to 9.7 min each on 16 vCPUs.", "PBEsol+U single point, 2 runs (24 atoms, 12 k-points, spin-polarised): 24 to 29 s each on 4 vCPUs (Intel Xeon).", "PBEsol+U search for the lowest filling of the orbitals (24 atoms, 12 k-points, spin-polarised, light settings): 85 s on 4 vCPUs (Intel Xeon).", "Together these used 3.7 vCPU-hours."]}}